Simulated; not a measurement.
{"formula": "ZrIr", "space_group": "Pm-3m", "property": "relaxed structure and ground state", "method": {"name": "vdW-DF2", "program": "VASP 6.6.1", "in_general": "The crystal is relaxed with density functional theory in VASP, a plane-wave PAW code, using vdW-DF2, a nonlocal van der Waals functional, with spin. DFT starts from a learned potential's guess (PET-MAD or PET-OMat) where that lies near the starting structure, and from the starting structure too where the guess goes far. A few collinear magnetic orders are tried wherever a moment survives, and the relaxation keeps the starting symmetry unless such an order lowers it. All this is at 0 K, for perfectly ordered crystals, without zero-point energy, spin–orbit coupling or a Hubbard U. VASP gives the energies, forces and stresses, and our own optimiser moves the atoms and the cell, with the stress corrected for the finite cutoff."}, "values": {"volume_Å3_per_atom": 19.37, "density_g_per_cm3": 12.15, "formation_energy_eV_per_atom": -0.896, "band_gap_eV": 0.0, "magnetic_order": "none"}, "structure": {"cell": {"a": 3.384}, "sites": [["Zr", "1a", 0, 0, 0], ["Ir", "1b", 0.5, 0.5, 0.5]], "relaxed_in": "vdW-DF2", "starting_structure": "a calculated one from the Materials Project", "before_relaxation": {"space_group": "Pm-3m", "cell": {"a": 3.317}, "sites": [["Zr", "1a", 0, 0, 0], ["Ir", "1b", 0.5, 0.5, 0.5]]}}, "notes_on_the_results": {"notes": ["Relaxed ZrIr: space group Pm-3m, 2 atoms in the primitive cell, 19.37 Å³ per atom, 12.15 g/cm³", "Neighbours: Zr has 8 Ir at 2.93 Å and 6 Zr at 3.38 Å. Ir has 8 Zr at 2.93 Å and 6 Ir at 3.38 Å.", "Formation energy: −0.896 eV per atom, from hcp Zr (space group P6_3/mmc) and fcc Ir (space group Fm-3m).", "Magnetism: no moments. No lower state came from starting with parallel or opposed spins.", "Band gap (vdW-DF2): none, so it is a metal. The density of states at the Fermi level, averaged over about 0.1 eV, is 0.99 per eV per atom."]}, "run_times": {"this_calculation": ["The learned potential PET-MAD, first guess at the structure, which DFT may not use (2 atoms): 11 s on 4 vCPUs (Intel Xeon).", "VASP, vdW-DF2 single point, 8 runs (light settings): from 15 s (2 atoms, 11×11×11 k-mesh) to 49 s (4 atoms, 512 k-points, spin-polarised) on 16 vCPUs, summing to 3.9 min.", "The learned potential PET-OMat, finite-difference Hessian to precondition DFT's relaxation, 2 runs (2 atoms): 10 to 11 s each on 4 vCPUs (AMD EPYC).", "VASP, vdW-DF2 relaxation, 2 runs (2 atoms, 3 steps): 41 s (1,372 k-points) and 56 s (2,916 k-points) on 16 vCPUs (Intel Xeon).", "VASP, vdW-DF2 single point with band energies (2 atoms, 1,024 k-points, bands at 118 k-points): 23 s on 16 vCPUs (Intel Xeon).", "Together these used 97 vCPU-minutes."]}}